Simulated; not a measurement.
{"material": "amorphous SiO₂/largely crystalline HfO₂ with an oxide layer of Ta", "family": "dipole layers between amorphous silica and largely crystalline hafnia", "design": {"dopant": "Ta", "codopant": null, "share": 50}, "added_cations_1e14_per_cm2": {"Ta": 7.26}, "method": "Learned potentials made this structure. NEP89 quenched the two films, and PET-MAD relaxed them, and then, with every mass set to 25 u, melted the middle of the stack at 5000 K, held it at 3200 K for 4.5 ps, cooled it to 1400 K in 9 ps and then to 100 K, and relaxed it. r²SCAN at 500 eV (PAW, Γ point, dipole correction) then relaxed it for up to 12 steps, towards 0.12 eV/Å. Atoms tagged 0 stayed where the potentials put them, and those tagged 2 moved as one body. The undoped stacks' and crystalline oxides' values were calculated beforehand in the DFT code, with the same PAW files. A threshold shift is the vacuum step of a blank, which is the same stack with a layer of HfO₂, less this stack's.", "check_against_measurements": "This method missed its check: for six elements, differences between mean shifts were 0.32 V off, where 0.25 was allowed and predicting no change gives 0.44. That supports a large change's direction, and not its size. The other quantities are unchecked.", "limits": "There is no silicon channel, gate metal or fixed charge, and the layer was put at the interface by hand. The potentials have no explicit long-range electrostatics. PET-MAD's energies favour large dipoles more than r²SCAN's do, so it probably exaggerates differences between layers. The slab's free faces can set its gap. The melt's height is fixed by an assumed volume for each oxide, which the added thickness mostly repeats.", "note": "This is one small glass. Its step scatters from glass to glass by 0.6 to 1.2 V, depending on the layer, so only the mean of many is a prediction. A state's shares are as the DFT code divides it among the atoms, and another division would give other shares.", "zero_of_the_shifts": "The blank only adds HfO₂ to HfO₂, which should shift nothing, yet its vacuum step lies 0.26 ± 0.05 V from that of the stack with no layer, for an unknown cause. So the zero of these shifts is unsure by about that much, and those from the blank were mostly more negative than the measured ones. This layer's mean shift is negative from the blank and positive from the stack with no layer, so the calculation doesn't show which way it moves a threshold.", "threshold_shift_of_all_cells_V": {"mean": -0.119, "standard_error": 0.067, "cells": 127, "mean_from_the_stack_with_no_layer": 0.142}, "r2SCAN": {"vacuum_step_hafnia_less_silica_eV": 0.539, "slab_gap_eV": 2.872, "highest_filled_state_shares": {"Si": 0.0, "O": 0.95, "Hf": 0.05, "Ta": 0.0}, "lowest_empty_state_shares": {"Si": 0.01, "O": 0.34, "Hf": 0.02, "Ta": 0.63}, "threshold_shift_V": -2.334, "largest_force_left_eV_per_angstrom": 0.117, "dopants": {"Ta": {"effective_coordination_number": 4.76, "oxygen_bond_angstrom": 1.914, "share_of_its_oxygens_on_Si": 0.2, "share_of_its_oxygens_on_Hf": 0.6}}, "Si_O_Si_bridges": 43, "oxygens_on_one_Si": 9, "O_O_bonds": 0}, "structure_from_the_learned_potentials": {"cell_angstrom": [10.5, 10.5, 30.0], "elements": "Si O O Si O O Si O O O O O O O O O O O Si Si O Si O O O O Si Si O O Si O O Si Si O Si O Si Si O O O O Si Si O O O O O O O Si Si O O O Si Si Si O O Si O O O Si O O O Si O O O O Hf O O O O Hf O O O O Hf O O O O O O Hf O Hf O O Hf O O O O Hf Hf Hf Hf Hf O Hf Hf Hf Hf O Hf Hf Hf O Hf O O O O Hf O Hf O O O O O O O O O O Hf O O Hf O Hf O O O Ta O O Ta Ta Ta O Ta O O O O O O O O Ta O Ta O O O Ta O O O O", "tags": "0010011010001101100100001001101110110010011110000110110111001001011101011112112111121122221212222122122211212111212211221112211122121222112221121111111111111111111111111111", "positions_angstrom": [[9.808, 4.388, 6.203], [6.827, 3.411, 7.997], [2.548, 3.325, 17.367], [0.954, 9.727, 6.65], [6.502, 7.398, 5.654], [4.877, 6.793, 10.123], [2.923, 4.442, 9.298], [2.878, 5.903, 8.559], [8.778, 8.071, 9.761], [0.759, 0.532, 5.664], [5.803, 4.938, 6.206], [9.678, 7.114, 7.658], [4.733, 8.343, 14.516], [3.475, 1.751, 11.66], [9.866, 4.404, 7.818], [3.082, 8.425, 9.24], [9.179, 1.832, 12.471], [4.779, 7.23, 7.491], [6.358, 0.833, 6.638], [8.938, 2.744, 13.911], [8.28, 4.0, 5.808], [10.03, 7.358, 6.095], [0.396, 3.266, 5.71], [7.738, 0.859, 7.537], [6.38, 4.718, 10.214], [0.888, 8.255, 5.969], [6.811, 3.658, 6.4], [9.621, 9.197, 10.48], [0.651, 9.089, 10.092], [4.859, 0.7, 7.354], [0.066, 4.127, 9.253], [2.665, 9.797, 11.448], [7.229, 7.106, 11.28], [3.263, 0.778, 7.789], [5.844, 3.477, 9.334], [2.744, 4.723, 10.908], [3.914, 7.117, 8.834], [10.159, 9.804, 7.672], [5.088, 1.828, 11.789], [6.037, 6.415, 6.849], [4.265, 3.652, 8.816], [10.039, 3.885, 13.92], [5.819, 2.159, 10.328], [1.574, 3.622, 8.918], [1.497, 5.675, 11.406], [0.844, 1.93, 6.515], [7.196, 6.24, 8.008], [6.655, 10.052, 5.657], [10.175, 5.834, 5.528], [0.936, 1.279, 11.109], [5.659, 5.654, 12.566], [2.39, 1.992, 7.078], [1.998, 7.205, 11.283], [2.483, 0.811, 10.884], [7.415, 8.677, 6.051], [9.138, 9.017, 11.986], [9.683, 3.005, 10.085], [2.993, 0.877, 9.358], [9.21, 0.554, 8.184], [8.287, 7.394, 8.426], [9.908, 1.746, 11.05], [6.299, 2.237, 5.794], [8.869, 8.301, 5.407], [2.13, 8.585, 10.532], [10.222, 1.77, 7.715], [4.364, 0.409, 15.025], [5.636, 0.407, 12.436], [5.993, 6.056, 11.075], [7.6, 8.695, 7.694], [9.232, 0.361, 9.941], [2.43, 9.941, 7.318], [8.064, 7.817, 12.488], [9.689, 5.456, 20.948], [3.431, 6.134, 16.764], [4.478, 2.833, 19.83], [6.296, 9.015, 24.582], [0.79, 2.242, 18.116], [6.226, 7.606, 20.304], [2.798, 9.018, 24.584], [5.762, 7.959, 17.176], [1.494, 5.635, 18.654], [5.765, 4.364, 14.056], [4.57, 5.539, 19.229], [4.543, 6.612, 22.579], [4.666, 3.203, 15.894], [2.476, 2.645, 14.77], [4.541, 2.614, 24.156], [9.794, 6.576, 24.54], [1.045, 9.337, 22.77], [2.795, 3.763, 24.593], [7.493, 3.385, 14.003], [6.292, 1.322, 24.526], [2.673, 0.065, 20.949], [2.795, 10.452, 23.05], [1.037, 1.367, 22.57], [6.297, 10.453, 23.053], [4.541, 1.362, 22.57], [8.886, 5.445, 15.754], [9.796, 10.456, 23.056], [9.796, 9.02, 24.588], [10.156, 7.949, 20.718], [4.546, 9.335, 22.764], [8.045, 1.366, 22.574], [4.546, 7.868, 24.16], [0.9, 6.351, 20.486], [6.203, 3.922, 19.644], [1.042, 2.614, 24.16], [1.529, 6.814, 16.967], [6.29, 3.763, 24.583], [8.167, 0.698, 19.962], [8.258, 7.079, 20.526], [0.988, 9.479, 20.346], [8.048, 7.869, 24.161], [6.631, 5.251, 20.968], [6.293, 5.203, 23.059], [2.794, 5.204, 23.066], [2.977, 4.194, 19.272], [7.552, 2.554, 19.967], [1.046, 7.871, 24.165], [9.793, 1.324, 24.531], [9.699, 9.718, 16.286], [6.196, 0.167, 20.583], [1.569, 2.846, 19.745], [9.795, 5.206, 23.067], [8.048, 6.615, 22.578], [4.264, 7.091, 20.49], [9.884, 0.149, 20.892], [6.257, 5.869, 15.452], [8.046, 4.089, 22.773], [8.049, 9.337, 22.768], [2.348, 7.883, 20.501], [2.795, 6.576, 24.536], [7.099, 0.25, 17.958], [2.791, 1.321, 24.521], [1.044, 4.09, 22.778], [6.298, 6.573, 24.531], [6.258, 9.017, 18.821], [1.19, 0.187, 18.718], [4.54, 4.086, 22.768], [8.043, 2.617, 24.16], [9.792, 3.766, 24.592], [4.29, 0.698, 20.023], [9.991, 3.754, 17.824], [1.041, 6.617, 22.582], [1.661, 0.982, 16.488], [8.423, 0.548, 16.552], [0.699, 8.26, 18.282], [1.062, 5.609, 12.934], [2.861, 4.252, 15.521], [0.997, 9.712, 17.034], [4.906, 6.997, 15.839], [8.122, 9.018, 19.596], [5.762, 9.902, 14.062], [3.899, 5.364, 14.437], [0.264, 5.363, 10.319], [4.09, 0.958, 17.944], [5.199, 2.977, 12.842], [8.56, 6.332, 18.643], [2.367, 8.677, 16.38], [9.375, 1.236, 18.12], [8.955, 6.723, 13.262], [3.616, 1.592, 16.231], [2.72, 5.355, 20.97], [10.235, 5.812, 14.361], [6.937, 4.13, 17.768], [4.375, 9.121, 19.475], [0.304, 7.303, 15.408], [8.591, 4.899, 17.481], [7.056, 8.666, 13.394], [7.006, 0.036, 15.299], [1.169, 5.082, 15.773], [9.073, 1.796, 15.266]]}, "structure_after_r2SCAN": {"cell_angstrom": [10.5, 10.5, 30.0], "elements": "Si O O Si O O Si O O O O O O O O O O O Si Si O Si O O O O Si Si O O Si O O Si Si O Si O Si Si O O O O Si Si O O O O O O O Si Si O O O Si Si Si O O Si O O O Si O O O Si O O O O Hf O O O O Hf O O O O Hf O O O O O O Hf O Hf O O Hf O O O O Hf Hf Hf Hf Hf O Hf Hf Hf Hf O Hf Hf Hf O Hf O O O O Hf O Hf O O O O O O O O O O Hf O O Hf O Hf O O O Ta O O Ta Ta Ta O Ta O O O O O O O O Ta O Ta O O O Ta O O O O", "tags": "0010011010001101100100001001101110110010011110000110110111001001011101011112112111121122221212222122122211212111212211221112211122121222112221121111111111111111111111111111", "positions_angstrom": [[9.808, 4.388, 6.203], [6.827, 3.411, 7.997], [2.445, 3.238, 17.096], [0.954, 9.727, 6.65], [6.502, 7.398, 5.654], [4.863, 6.751, 10.108], [2.928, 4.443, 9.292], [2.878, 5.903, 8.559], [8.846, 8.104, 9.714], [0.759, 0.532, 5.664], [5.803, 4.938, 6.206], [9.678, 7.114, 7.658], [4.606, 8.3, 14.235], [3.48, 1.82, 11.601], [9.866, 4.404, 7.818], [3.115, 8.444, 9.244], [9.091, 1.802, 12.416], [4.779, 7.23, 7.491], [6.358, 0.833, 6.638], [8.912, 2.734, 13.858], [8.28, 4.0, 5.808], [10.03, 7.358, 6.095], [0.396, 3.266, 5.71], [7.738, 0.859, 7.537], [6.382, 4.68, 10.195], [0.888, 8.255, 5.969], [6.811, 3.658, 6.4], [9.647, 9.225, 10.47], [0.681, 9.139, 10.094], [4.859, 0.7, 7.354], [0.081, 4.144, 9.249], [2.676, 9.834, 11.451], [7.242, 7.094, 11.118], [3.263, 0.778, 7.789], [5.839, 3.455, 9.318], [2.766, 4.73, 10.891], [3.914, 7.117, 8.834], [10.159, 9.804, 7.672], [5.106, 1.772, 11.682], [6.037, 6.415, 6.849], [4.265, 3.652, 8.816], [10.02, 3.858, 13.736], [5.824, 2.086, 10.213], [1.581, 3.622, 8.904], [1.528, 5.691, 11.38], [0.844, 1.93, 6.515], [7.196, 6.24, 8.008], [6.655, 10.052, 5.657], [10.175, 5.834, 5.528], [0.924, 1.307, 11.113], [5.744, 5.642, 12.536], [2.39, 1.992, 7.078], [2.013, 7.226, 11.255], [2.475, 0.846, 10.886], [7.415, 8.677, 6.051], [9.106, 9.045, 11.947], [9.698, 3.028, 10.076], [2.968, 0.871, 9.349], [9.21, 0.554, 8.184], [8.287, 7.394, 8.426], [9.895, 1.772, 11.046], [6.299, 2.237, 5.794], [8.869, 8.301, 5.407], [2.155, 8.617, 10.534], [10.222, 1.77, 7.715], [4.311, 0.389, 14.816], [5.579, 0.296, 12.222], [6.009, 6.03, 11.037], [7.6, 8.695, 7.694], [9.244, 0.381, 9.916], [2.43, 9.941, 7.318], [8.047, 7.794, 12.369], [9.547, 5.333, 20.669], [3.345, 6.054, 16.531], [4.333, 2.735, 19.589], [6.161, 8.857, 24.314], [0.645, 2.168, 17.848], [6.089, 7.486, 20.02], [2.662, 8.86, 24.316], [5.591, 8.025, 16.896], [1.388, 5.549, 18.416], [5.727, 4.304, 14.016], [4.433, 5.44, 18.95], [4.407, 6.454, 22.312], [4.562, 3.19, 15.66], [2.392, 2.614, 14.478], [4.406, 2.457, 23.888], [9.659, 6.418, 24.273], [0.909, 9.179, 22.503], [2.659, 3.605, 24.326], [7.487, 3.404, 14.028], [6.157, 1.164, 24.259], [2.529, -0.036, 20.682], [2.66, 10.294, 22.783], [0.901, 1.209, 22.303], [6.161, 10.295, 22.786], [4.405, 1.204, 22.303], [8.785, 5.437, 15.524], [9.66, 10.298, 22.789], [9.661, 8.862, 24.321], [10.039, 7.825, 20.425], [4.41, 9.177, 22.497], [7.91, 1.208, 22.307], [4.411, 7.711, 23.893], [0.763, 6.221, 20.258], [6.058, 3.81, 19.369], [0.907, 2.456, 23.893], [1.47, 6.746, 16.785], [6.154, 3.605, 24.316], [8.049, 0.602, 19.804], [8.134, 6.993, 20.288], [0.875, 9.369, 20.042], [7.912, 7.711, 23.894], [6.472, 5.116, 20.704], [6.157, 5.045, 22.792], [2.658, 5.046, 22.799], [2.859, 4.089, 19.022], [7.36, 2.438, 19.741], [0.91, 7.713, 23.898], [9.657, 1.166, 24.264], [9.598, 9.678, 16.102], [6.069, 0.036, 20.379], [1.406, 2.772, 19.463], [9.659, 5.048, 22.8], [7.912, 6.457, 22.311], [4.134, 6.97, 20.251], [9.787, 0.016, 20.637], [6.15, 5.861, 15.356], [7.91, 3.931, 22.506], [7.913, 9.18, 22.501], [2.231, 7.759, 20.238], [2.66, 6.418, 24.269], [6.969, 0.166, 17.739], [2.655, 1.163, 24.254], [0.908, 3.932, 22.511], [6.162, 6.415, 24.264], [6.119, 8.957, 18.617], [1.081, 0.12, 18.424], [4.405, 3.928, 22.501], [7.907, 2.459, 23.893], [9.657, 3.608, 24.325], [4.17, 0.616, 19.856], [9.858, 3.707, 17.574], [0.905, 6.459, 22.315], [1.59, 0.903, 16.194], [8.322, 0.498, 16.4], [0.616, 8.213, 18.046], [1.121, 5.583, 12.899], [2.763, 4.202, 15.251], [0.932, 9.626, 16.76], [4.762, 6.993, 15.616], [7.991, 8.952, 19.396], [5.689, 9.842, 13.881], [3.826, 5.315, 14.188], [0.294, 5.393, 10.286], [3.986, 0.908, 17.711], [5.356, 2.912, 12.708], [8.381, 6.25, 18.396], [2.354, 8.586, 16.189], [9.247, 1.188, 17.968], [8.985, 6.684, 13.039], [3.51, 1.538, 16.031], [2.602, 5.222, 20.71], [10.186, 5.792, 14.236], [6.822, 3.981, 17.49], [4.24, 9.064, 19.249], [0.23, 7.307, 15.255], [8.439, 4.826, 17.234], [6.999, 8.556, 13.283], [6.958, 0.039, 15.051], [1.076, 5.04, 15.607], [9.084, 1.787, 15.19]]}, "run_times": ["melt and quench of 2 cells with the learned potential PET-MAD, 64 runs (172 atoms): 2,169 to 5,211 s each on 4 vCPUs (AMD EPYC, Intel Xeon).", "r²SCAN relaxation, 128 runs (172 atoms): 123 to 933 s each on 16 vCPUs (AMD EPYC, Intel Xeon).", "HSE06 single point, 4 runs (172 atoms): 501 to 856 s each on 16 vCPUs (AMD EPYC, Intel Xeon)."]}